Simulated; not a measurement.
{"formula": "Sr2ScRh4Sn3", "space_group": "P-4m2", "property": "optical response and colour of a metal", "method": {"name": "r²SCAN", "program": "dft", "known_error": "In our tests on 21 metals, its reflectance near 633 nm missed the measured one by 4 percentage points in the median, but by 19 to 28 in copper, TiN and AuAl₂, and in an earlier test by 38 in VN."}, "notes": ["The spectrum is that of independent particles, without local fields or spin–orbit coupling. The free electrons' damping isn't calculated, but taken as 0.1 eV. The transitions between bands are smeared by 0.1 eV, and their lifetimes, which would smooth peaks and dips, are left out.", "A reflectance is a flat surface's at normal incidence, and the colour is that of its mirror reflection in daylight. They and ε are means over polarisations. The film is free-standing and has that mean ε, and the sunlight is AM1.5G. The sphere is far smaller than the wavelength, and a value for a range is a mean over photon energy. The dip is the lowest clear local minimum from 390 to 750 nm, and its place is only rough.", "The lowest plasmon is taken as the first energy at which ε₁ rises through zero with an ε₂ under 2, or under 5 if that zero is sharp. The strongest peak of energy loss can lie far higher. Over 8 eV ε₁ often grazes zero, so the plasmon can be many eV wide, and another zero could have counted. Its energy hasn't been tested against measurement."], "values": {"unscreened_plasma_energy_of_free_electrons_eV": 3.07, "least_unscreened_plasma_energy_over_polarisations_eV": 2.47, "polarisation_of_plasmon_and_onset": "across c", "lowest_plasmon_eV": 12.76, "interband_onset_eV": null, "reflectance_percent": {"450 nm": 54, "550 nm": 47, "633 nm": 46, "650 nm": 47}, "permittivity_at_633_nm": {"ε1": 1.6, "ε2": 14}, "dip_in_reflectance": {"wavelength_nm": 620, "reflectance_percent": 46}, "interband_ε2": {"0.5 eV": 62, "0.75 eV": 37, "1 eV": 27, "1.25 eV": 26, "1.5 eV": 20, "2 eV": 14, "3 eV": 10, "5 eV": 4.6}, "colour_CIELAB": {"L*": 74, "a*": 0, "b*": -4, "C*": 4}, "sunlight_absorbed_by_an_opaque_piece_percent": 46, "daylight_through_a_10_nm_film_percent": 29, "width_of_hyperbolic_range_eV": 0.0, "absorption_of_a_small_sphere_in_water_um2_per_um3": {"400 to 700 nm": 19, "700 to 1350 nm": 6.3}, "mean_interband_ε2_from_800_to_2500_nm": 32}, "structure": {"cell": {"a": 4.42, "c": 11.303}, "sites": [["Sr", "2g", 0, 0.5, 0.2602], ["Sc", "1a", 0, 0, 0], ["Rh", "1c", 0.5, 0.5, 0.5], ["Rh", "1d", 0, 0, 0.5], ["Rh", "2g", 0, 0.5, 0.864], ["Sn", "1b", 0.5, 0.5, 0], ["Sn", "2g", 0, 0.5, 0.6245]], "relaxed_in": "r²SCAN", "starting_structure": "a calculated one from the Alexandria database"}, "ground_state": {"method": "r²SCAN", "program": "dft", "energy_above_hull_meV_per_atom": 47, "magnetic_order": "none"}, "notes_on_the_results": {"notes": ["The free electrons' plasma energy is 3.07 eV (3.3 across c and 2.5 along c). The plasmon is given for light polarised across c, where the crystal conducts best. That polarisation's ε₁ first rises through zero at 1.00 eV, but with an ε₂ of 21 that is too damped to count as a plasmon. The lowest zero that is sharp, or has little loss, is the plasmon at 12.76 eV.", "For light polarised across c, the ε₂ of the transitions between bands is already over 1 at 0.3 eV, the lowest energy that is looked at, so no onset is given. A clear window, in which it stays under 1 just above the plasmon, is looked for only where the plasmon lies under 5 eV.", "At 633 nm, by axis, ε is 3.1 + 15i across c and −1.4 + 12i along c.", "The absorption of a small sphere of it in water has no strong, clear peak between 0.5 and 5 eV, but rises to 86 μm² per μm³ by 5 eV. The sphere's plasmon needs ε₁ near −3.5 and a small ε₂.", "From 5.23 eV to 6.44 eV, ε₁ is negative for one polarisation and positive for another, and that is the widest of several such stretches. But to count as hyperbolic it has to be larger in size than ε₂ in both, and no such range is 0.05 eV wide. Within that stretch it comes nearest at 5.48 eV, where ε is 0.80 + 4.2i across c and −1.1 + 4.5i along c."]}, "run_times": {"this_property": ["r²SCAN single point with independent-particle optics (10 atoms, 294 k-points, 147-point k-mesh for the optics, 172 bands, k·p interpolation between the k-points): 88 s on 4 vCPUs (AMD EPYC)."]}}